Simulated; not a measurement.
{"formula": "C6H10Cu2N20", "space_group": "P2_1/c", "property": "surface energy and band edges", "of": {"face": "(1 0 0)", "terminations": ["N, with N at 1.00 Å and N at 1.86 Å beneath it as cut", "H, with N at 0.47 Å, C at 0.72 Å and N at 1.65 Å beneath it as cut"]}, "method": {"name": "r²SCAN+rVV10 on a slab", "program": "dft"}, "notes": ["The cut isn't flat, but goes round some atoms.", "The cut breaks 3.0 Cu–N (1.98 Å) bonds per nm², for the two new faces together.", "The slab's two sides differ, so its energy and stress are their means, and any pair of numbers is in the order of the terminations.", "The slab is bare and stoichiometric. A learned potential (PET-OMat) chose its cut and starting positions, from which r²SCAN+rVV10 relaxed it, with its middle held.", "The remaining notes are on the crystal's structure and ground state.", "r²SCAN makes azides too stable beside N₂. So an azide can seem stable though the real one would release energy by giving off N₂.", "Without a U, the gap in r²SCAN+rVV10 of a compound with moments on an open d shell can be several times too narrow.", "r²SCAN+rVV10 can choose the wrong magnetic order, or give one to a crystal that really has none."], "caution": "Some of these results are doubtful; see the notes after them.", "values": {"mean_surface_energy_J_per_m2": null, "ionisation_energy_eV": null, "electron_affinity_eV": null}, "structure": {"cell": {"a": 11.931, "b": 6.164, "c": 10.721, "beta": 96.7}, "sites": [["Cu", "4e", 0.0522, 0.0441, 0.3756], ["C", "4e", 0.2238, 0.0904, 0.2029], ["C", "4e", 0.3969, 0.1421, 0.0964], ["C", "4e", 0.4758, 0.5338, 0.5599], ["N", "4e", 0.0163, 0.6679, 0.2886], ["N", "4e", 0.0657, 0.5415, 0.3594], ["N", "4e", 0.0953, 0.5648, 0.0512], ["N", "4e", 0.1134, 0.079, 0.9293], ["N", "4e", 0.1857, 0.5755, 0.1147], ["N", "4e", 0.2025, 0.0242, 0.3147], ["N", "4e", 0.2702, 0.5861, 0.1771], ["N", "4e", 0.3024, 0.5305, 0.8795], ["N", "4e", 0.3343, 0.0773, 0.1995], ["N", "4e", 0.3825, 0.0018, 0.3106], ["H", "4e", 0.1631, 0.1421, 0.1263], ["H", "4e", 0.3324, 0.1794, 0.0187], ["H", "4e", 0.4299, 0.6872, 0.5455], ["H", "4e", 0.4426, 0.2912, 0.124], ["H", "4e", 0.4559, 0.0574, 0.864]], "relaxed_in": "r²SCAN+rVV10", "starting_structure": "a measured one from the Crystallography Open Database", "slab": {"atoms": 228, "thickness_A": 35.5, "surface_cell": {"a": 6.16, "b": 10.72, "gamma": 90.0}}}, "ground_state": {"method": "r²SCAN+rVV10", "program": "dft", "energy_above_hull_meV_per_atom": 403, "magnetic_order": "antiferromagnetic", "kind_of_order_is_decided_in_this_method": false}, "notes_on_the_results": {"notes": ["More than 3.5 Å below the face, neighbouring atoms move 1.0 Å against each other as the slab relaxes, so it may no longer be a piece of this crystal. So its figures are unreliable, and none is given as a value.", "The remaining notes are on the crystal's structure and ground state.", "The magnetic order is undecided, since the lowest states are too close to rank with confidence.", "The gap depends on the order: in r²SCAN+rVV10 and on the same k-points, another state, with a net moment of 1.0 μB per formula unit, has a gap that is 0.11 eV narrower."], "on_the_method": {"known_error": "None applies, since it gives no value."}}, "run_times": {"this_property": ["The learned potential PET-OMat, first guess at the structure, which DFT may not use (76 atoms): 24 s on 4 vCPUs (Intel Xeon).", "The learned potential PET-OMat, screening and relaxations of candidate slabs, 6 runs: from 8 s (at most 96 atoms) to 15 min (at most 200 atoms, 7 faces) on 16 vCPUs (AMD EPYC), summing to 32 min.", "r²SCAN+rVV10 relaxation in a fixed cell, 5 runs (spin-polarised, cell with vacuum): from 9.8 min (228 atoms, 6 k-points, 9 steps) to 47 min (228 atoms, 12 k-points, 20 steps) on 16 vCPUs (Intel Xeon), summing to 1.7 h.", "r²SCAN+rVV10 single point, 10 runs (spin-polarised): from 79 s (76 atoms, 54 k-points) to 15 min (228 atoms, 15 k-points, cell with vacuum) on 16 vCPUs (Intel Xeon), summing to 48 min.", "r²SCAN+rVV10 single point with band energies, 4 runs (spin-polarised): from 27 s (76 atoms, 12 k-points, bands at 1 k-point) to 20 min (228 atoms, 15 k-points, bands at 17 k-points, cell with vacuum) on 16 vCPUs (Intel Xeon), summing to 37 min.", "HSE06 single point with band energies (76 atoms, 12 k-points, bands at 2 k-points, spin-polarised): 2.5 min on 32 vCPUs (Intel Xeon).", "HSE06 single point (152 atoms, 4 k-points, spin-polarised, cell with vacuum): 33 min on 16 vCPUs (Intel Xeon).", "Together these used 68 vCPU-hours.", "These runs were for 3 cuts of its faces together."]}}